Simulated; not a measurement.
{"subject": "Segregation of Sb in place of Si to the (110) twin boundary of NiSi (MnP type)", "series": ["Guests in place of Si at the (110) twin boundary of NiSi (MnP type), in which the guest changes", "Sb in place of Si at the grain boundaries of NiSi (MnP type), in which the boundary changes"], "method": "Plane-wave PAW r²SCAN, at a cutoff of 480 eV, with no spin–orbit coupling, zero-point energy or entropy. The periodic cell has 144 sites and one guest for every 0.68 nm² of the boundary, 8.3 Å from its images. Its size is fixed, and its second boundary, whose atoms are held, is 12.5 Å away. The learned potential PET-MAD proposed forms at the boundary from 42 starts. r²SCAN relaxed 5 of those forms, mostly the likeliest to be lowest. The perfect crystal, in a cell of 96 sites, was searched likewise. Throughout, the perfect crystal included, the guest replaces one Si atom. It may prefer another sort of site, which isn't compared here. A guest beside a vacancy wasn't tried, and a large one may lie lower there. Relaxations ran to 0.015 eV/Å, looser than the program's default, on 6 k-points with a Gaussian smearing of 0.25 eV. Each energy is a single point on 36 k-points, at a smearing of 0.15 eV, with a search for lower electronic states, extrapolated to no smearing. In those the program solves a few k-points and interpolates to the rest, which isn't its default, and the search's trials take a coarser mesh. The other cells' meshes are about as dense. The other methods are such single points on r²SCAN's lowest structures, scaled to their own volume of NiSi: PBEsol (360 eV, lengths × 0.9978) and RPBE (360 eV, lengths × 1.0162). Neighbours are an element's atoms up to 1.25 times as far as its nearest. A segregation energy is a form's energy less that of the guest's lowest form in the perfect crystal, so a negative one means that the boundary binds it. Whether the guest would dissolve or precipitate isn't tested.", "known_errors": "In our tests on 6 cases in conducting compounds, twice the area moved the lowest segregation energy by 0.03 eV on average (3% of the mean size, and at most 0.05 eV), and the change in the work of separation by 0.02 eV on average (2% of the mean size, and at most 0.03 eV). Harder searches on other potentials found a form over 0.05 eV lower, in the bulk or at the boundary, in 1 of 20 random cases, and on the faces in 1 of 20. The wider cells were of NiAl, RuAl and TiN, the searches were in those, ZrN and TaN, and neither had a silicide or an antisite.", "lab_check": "Too few measurements could be compared to pass or fail our segregation energies in conducting compounds. Against the only one, a loosely measured free energy in NiAl, r²SCAN bound the guest too strongly, by 438% of the measured size.", "clean_boundary": {"method": "r²SCAN", "crystal": "MnP type", "disorientation_deg": 66.63, "energy_J_m2": 0.647, "excess_volume_A": -0.05, "work_of_separation_J_m2": 3.24, "roomiest_hole_radius_A": 1.94, "roomiest_hole_radius_in_the_bulk_A": 1.93, "repeat_in_coincidence_cells": 1, "found_by": "A search of 999 trials on interatomic potentials, ranked by the learned PET-MAD, varied the grains' slide, the boundary's number of atoms and its repeat, at the crystal's composition. r²SCAN relaxed the lowest candidates, and this is the lowest of those that ended soundly, or the simplest that ties with it."}, "in_the_perfect_crystal": [{"form": "in place of Si", "r²SCAN": {"site_without_the_guest": {"neighbours": "6 Ni at a mean 2.34 Å and 4 Si at a mean 2.91 Å", "Voronoi_volume_A3": 12.3}, "guest_to_neighbours_A": {"Ni": [2.41, 2.43, 2.43, 2.48, 2.48, 2.5], "Si": [2.79, 2.79, 3.11, 3.19, 3.31, 3.31, 3.37, 3.37, 3.4, 3.4]}, "guest_Voronoi_volume_A3": 14.0, "largest_move_of_the_host_A": 0.14, "guest_Bader_charge_e": 0.38}}], "at_the_boundary": [{"form": "in place of Si, 2.2 Å from the plane (the roomiest site)", "such_places_per_nm2": 5.88, "r²SCAN": {"site_without_the_guest": {"neighbours": "6 Ni at a mean 2.36 Å and 4 Si at a mean 2.88 Å", "Voronoi_volume_A3": 12.5}, "guest_to_neighbours_A": {"Ni": [2.42, 2.44, 2.45, 2.52, 2.52, 2.53], "Si": [2.76, 2.82, 3.11, 3.16, 3.21, 3.31, 3.42]}, "guest_Voronoi_volume_A3": 14.2, "largest_move_of_the_host_A": 0.19, "guest_Bader_charge_e": 0.31, "segregation_energy_eV": -0.21}}, {"form": "in place of Si, 1.9 Å from the plane", "such_places_per_nm2": 5.88, "r²SCAN": {"site_without_the_guest": {"neighbours": "6 Ni at a mean 2.33 Å and 3 Si at a mean 2.80 Å", "Voronoi_volume_A3": 12.0}, "guest_to_neighbours_A": {"Ni": [2.42, 2.42, 2.43, 2.48, 2.49, 2.52], "Si": [2.73, 2.89, 3.14, 3.25, 3.28, 3.29, 3.3, 3.32, 3.36, 3.38]}, "guest_Voronoi_volume_A3": 14.0, "largest_move_of_the_host_A": 0.23, "guest_Bader_charge_e": 0.33, "segregation_energy_eV": 0.04}}, {"form": "in place of Si, 3.3 Å from the plane", "such_places_per_nm2": 5.88, "r²SCAN": {"site_without_the_guest": {"neighbours": "6 Ni at a mean 2.34 Å and 4 Si at a mean 2.88 Å", "Voronoi_volume_A3": 12.2}, "guest_to_neighbours_A": {"Ni": [2.42, 2.43, 2.45, 2.45, 2.48, 2.49], "Si": [2.7, 2.83, 3.08, 3.17, 3.3, 3.31]}, "guest_Voronoi_volume_A3": 13.9, "largest_move_of_the_host_A": 0.17, "guest_Bader_charge_e": 0.38, "segregation_energy_eV": 0.08}}, {"form": "in place of Si, 0.4 Å from the plane (the tightest site)", "such_places_per_nm2": 5.88, "r²SCAN": {"site_without_the_guest": {"neighbours": "7 Ni at a mean 2.44 Å and 3 Si at a mean 2.59 Å", "Voronoi_volume_A3": 11.8}, "guest_to_neighbours_A": {"Ni": [2.45, 2.46, 2.48, 2.48, 2.53, 2.72, 2.78], "Si": [2.64, 2.77, 2.82, 3.14]}, "guest_Voronoi_volume_A3": 13.6, "largest_move_of_the_host_A": 0.21, "guest_Bader_charge_e": 0.35, "segregation_energy_eV": 0.16}}, {"form": "in place of Si, 1.0 Å from the plane", "such_places_per_nm2": 5.88, "r²SCAN": {"site_without_the_guest": {"neighbours": "5 Ni at a mean 2.30 Å and 3 Si at a mean 2.55 Å", "Voronoi_volume_A3": 12.1}, "guest_to_neighbours_A": {"Ni": [2.39, 2.41, 2.44, 2.45, 2.49], "Si": [2.62, 2.74, 2.8, 3.17, 3.25]}, "guest_Voronoi_volume_A3": 14.0, "largest_move_of_the_host_A": 0.36, "guest_Bader_charge_e": 0.3, "segregation_energy_eV": 0.36}}], "lowest_form": {"segregation_energy_eV": {"r²SCAN": -0.21, "PBEsol": -0.19, "RPBE": -0.19}, "agreement": "The methods agree on the sign. In r²SCAN, PBEsol and RPBE the boundary binds the guest. They span 0.02 eV, or 10% of the largest."}, "cohesion": {"method": "The cell is parted at a cut whose work is within 3% of the least that was found for the clean boundary, by 13 Å of vacuum, with a dipole correction, and relaxed. The change in the work of separation is the guest's energy on the faces less that in its lowest form at the boundary (Rice and Wang's measure), so a positive one strengthens it and a negative one embrittles it. This is ideal brittle parting, with no plasticity, and it matters only as far as the guest gathers there. r²SCAN relaxed 4 of the potential's forms on the faces.", "lab_check": "Too few measurements could be compared to pass or fail our changes to cohesion in conducting compounds. r²SCAN had the right sign for 0 of 2 guests that mechanical tests find to strengthen NiAl's boundaries, or for 2 of 2 with the guest left where the cut finds it. No other compound was checked.", "doubts": ["Some of these results are doubtful; see the notes after them."], "with_the_guest_in_its_lowest_form_on_or_just_under_either_face": {"form": "in place of Si, 0.6 Å beyond the outermost plane of a face that ends in Ni and Si", "r²SCAN": {"site_without_the_guest": {"neighbours": "3 Ni at a mean 2.29 Å and 3 Si at a mean 2.67 Å"}, "guest_off_that_site_A": 0.76, "guest_to_neighbours_A": {"Ni": [2.46, 2.47, 2.76], "Si": [3.0, 3.08, 3.3, 3.48]}, "largest_move_of_the_host_A": 0.22, "guest_Bader_charge_e": 0.19, "change_in_work_function_eV": -0.05, "segregation_energy_eV": -2.32}, "change_in_work_of_separation_eV_per_guest": {"r²SCAN": -2.1, "PBEsol": -2.01, "RPBE": -1.92}, "at_this_coverage": {"r²SCAN": {"J_m2": -0.49, "percent_of_the_clean_work": -15.3}}, "agreement": "The methods agree on the sign. In r²SCAN, PBEsol and RPBE it lowers the work of separation of the boundary. They span 0.18 eV, or 9% of the largest."}, "with_the_guest_left_where_that_cut_finds_it": {"form": "in the outermost plane of a face that ends in Ni and Si, with one Si site left empty 2.0 Å away", "r²SCAN": {"site_without_the_guest": {"neighbours": "5 Ni at a mean 2.28 Å and 2 Si at a mean 2.59 Å"}, "guest_off_that_site_A": 2.01, "guest_to_neighbours_A": {"Ni": [2.5, 2.64, 2.77, 2.79, 2.85, 3.12], "Si": [2.75, 3.24]}, "largest_move_of_the_host_A": 0.76, "guest_Bader_charge_e": 0.15, "change_in_work_function_eV": -0.12, "segregation_energy_eV": -1.23}, "change_in_work_of_separation_eV_per_guest": {"r²SCAN": -1.01, "PBEsol": -1.0, "RPBE": -0.93}, "at_this_coverage": {"r²SCAN": {"J_m2": -0.24, "percent_of_the_clean_work": -7.3}}, "agreement": "The methods agree on the sign. In r²SCAN, PBEsol and RPBE it lowers the work of this parting, which isn't the easiest. They span 0.08 eV, or 8% of the largest."}, "notes_on_the_results": {"doubts": ["A form that counts on the faces moves three or more of the host's atoms by over 0.6 Å in this narrow cell, so its energy may depend on the coverage. ", "So its faces are metastable, and the value of a guest that disturbs them is unsure by up to about 0.3 eV."]}}, "structure": {"about": "The lowest form at the boundary, relaxed in r²SCAN, in Å, from the guest outwards. The boundary is normal to z.", "cell": [[5.569, 6.108, 0.0], [-5.569, 6.108, 0.0], [0.0, 0.0, 25.082]], "atoms": "Sb 0.00 0.00 0.00; Ni 1.66 1.50 0.92; Ni -1.18 -1.91 0.94; Ni -1.23 0.12 -2.12; Ni 2.34 -0.73 -0.56; Ni -0.53 0.65 2.37; Ni -0.53 2.36 -0.72; Si 1.07 -2.53 0.26; Si 1.04 -0.63 -2.55; Si -1.84 2.17 1.24; Si -1.79 -2.14 -1.48; Si -2.62 -0.29 1.83; Si -2.73 1.53 -1.09; Ni -3.26 -0.71 -0.55; Si 2.87 1.52 -1.08; Si 0.09 1.83 -2.93; Si 2.94 -0.27 1.81; Si 0.95 -0.88 3.23; Ni 1.60 -2.86 -2.00; Si 1.02 3.71 0.28; Si 0.14 2.84 2.64; Ni -0.49 -3.85 -0.69; Ni 2.26 -2.47 2.21; Ni -0.51 -2.03 -3.42; Ni -1.21 -1.59 3.57; Ni 1.60 3.24 -1.97; Ni 1.64 1.30 3.55; Ni 2.29 1.10 -3.35; Si 0.12 -3.30 2.64; Ni -3.96 1.39 0.89; Si -1.81 -4.01 1.24; Ni -1.15 4.34 0.90; Si -1.83 0.65 4.20; Si -1.78 4.02 -1.50; Si -1.78 -0.31 -4.32; Ni -3.30 -2.49 2.22; Ni -3.29 1.10 -3.37; Ni 4.40 0.12 -2.01; Ni 1.62 -1.02 -4.81; Si 0.09 -4.28 -2.92; Si -4.55 -0.60 -2.47; Ni -1.18 1.97 -4.83; Ni -0.49 4.09 -3.41; Ni -3.96 1.29 3.55; Si -2.71 -2.74 -3.90; Ni -0.49 2.36 4.94; Si -5.50 -0.03 -0.04; Si 1.02 1.24 -5.27; Si 2.87 -2.73 -3.91; Ni 2.29 -0.77 5.10; Si 3.80 0.66 4.15; Si -4.62 -0.90 3.20; Si 0.08 -1.52 5.51; Si 3.82 -0.30 -4.28; Ni -1.22 4.51 3.56; Ni -0.50 -5.55 2.23; Si 1.01 0.95 5.86; Si -2.73 3.05 4.45; Si -2.71 -3.06 4.47; Ni -3.30 -0.79 5.11; Si 0.11 -2.44 -5.72; Ni -0.49 -0.18 -6.20; Ni -0.48 -3.74 4.96; Ni -3.96 -1.02 -4.78; Ni -1.18 -4.14 -4.83; Ni -1.18 0.19 6.40; Si 0.11 3.67 -5.71; Si 0.07 4.58 5.50; Ni 2.29 2.94 -6.16; Ni 1.61 -2.93 6.42; Si 1.02 -4.87 -5.27; Ni 2.29 -3.17 -6.16; Si -2.69 -0.94 -6.73; Ni 1.61 3.17 6.42; Si 2.89 -0.94 -6.73; Si -1.74 1.53 -7.09; Si -4.56 0.95 5.87; Si -1.78 2.45 6.87; Ni 1.62 0.79 -7.49; Ni 4.39 0.20 6.39; Si -2.69 -1.23 7.32; Si 2.88 -1.23 7.31; Si -1.78 -3.66 6.87; Ni 5.08 -0.19 -6.19; Ni -0.49 -1.96 7.75; Ni -1.18 -2.35 -7.63; Ni 2.29 1.03 7.80; Si 3.83 1.53 -7.08; Si 0.10 0.31 8.29; Si 0.12 -0.65 -8.42; Ni -3.95 0.79 -7.49; Ni -3.28 1.03 7.80; Ni -1.18 3.75 -7.62; Si 1.05 -3.03 -8.12; Si 1.06 3.08 -8.12; Ni -0.49 4.15 7.75; Si 1.03 2.75 8.68; Ni -0.45 1.61 -9.01; Si 1.03 -3.36 8.68; Ni 2.28 -1.28 -9.04; Ni 1.61 -1.09 9.22; Ni -1.17 2.03 9.16; Ni -3.29 -1.29 -9.04; Si -2.60 0.89 -9.38; Si 2.97 0.89 -9.38; Si -1.76 -1.82 9.66; Si 0.12 5.46 -8.42; Ni -0.45 -4.50 -9.01; Ni -3.96 -1.09 9.22; Ni -1.17 -4.08 9.17; Si 0.09 -5.80 8.29; Ni -1.14 -0.58 -10.34; Si -2.67 0.61 10.09; Si -1.80 -2.80 -9.94; Si 2.90 0.61 10.09; Si 3.81 -1.82 9.66; Ni -0.49 -0.12 10.55; Si -1.80 3.30 -9.94; Ni 1.64 2.47 -10.36; Si 0.99 0.25 -10.76; Ni 1.64 -3.64 -10.36; Ni 2.30 2.86 10.58; Ni 4.43 -0.58 -10.34; Ni 2.30 -3.24 10.58; Si 0.10 2.11 11.11; Si 0.19 -2.16 -11.32; Si 1.04 -1.53 11.47; Si -4.58 0.25 -10.76; Ni 5.08 -0.11 10.55; Ni -0.51 1.77 -11.65; Si 0.10 -4.00 11.11; Si 0.19 3.95 -11.32; Ni 2.34 -1.44 -11.68; Ni 1.60 0.70 12.01; Ni -1.16 -2.27 11.88; Ni -3.23 -1.44 -11.68; Si 1.04 4.58 11.47; Ni -0.51 -4.34 -11.65; Ni -1.16 3.84 11.88; Si -1.73 0.02 12.50; Ni -3.97 0.70 12.01; Si -2.67 2.41 -12.28; Si 2.90 2.41 -12.28; Si 3.84 0.02 12.50"}, "run_times": ["relaxations with the learned potential PET-MAD, which propose the guest's sites, 3 runs (96 to 144 atoms): 48 to 525 s each on 16 vCPUs (AMD EPYC).", "r²SCAN relaxation, 16 runs (96 to 144 atoms): 78 to 791 s each on 8 vCPUs (AMD EPYC).", "r²SCAN single point, with a search for lower electronic states, in the DFT code, 2 runs (96 atoms): 336 to 394 s each on 8 vCPUs (AMD EPYC).", "PBEsol stresses of the perfect crystal, for its lattice, in the DFT code (8 atoms): 54 s on 16 vCPUs (AMD EPYC).", "PBEsol single point, with a search for lower electronic states, in the DFT code, 2 runs (96 atoms): 165 to 200 s each on 8 vCPUs (AMD EPYC).", "RPBE stresses of the perfect crystal, for its lattice, in the DFT code (8 atoms): 49 s on 16 vCPUs (AMD EPYC).", "RPBE single point, with a search for lower electronic states, in the DFT code, 2 runs (96 atoms): 156 to 172 s each on 8 vCPUs (AMD EPYC).", "r²SCAN single point, with a search for lower electronic states, in the DFT code, 3 runs (144 atoms): 41 to 60 s each on one H200.", "r²SCAN single point, with a search for lower electronic states, in the DFT code, 6 runs (144 atoms): 494 to 1,498 s each on 16 vCPUs (AMD EPYC, Intel Xeon).", "PBEsol single point, with a search for lower electronic states, in the DFT code, 4 runs (144 atoms): 21 to 30 s each on one H200.", "PBEsol single point, with a search for lower electronic states, in the DFT code (144 atoms): 23 s on one H100.", "RPBE single point, with a search for lower electronic states, in the DFT code, 4 runs (144 atoms): 17 to 23 s each on one H200.", "RPBE single point, with a search for lower electronic states, in the DFT code (144 atoms): 23 s on one H100."]}